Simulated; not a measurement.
{"formula": "Ta3PoI7", "space_group": "P3m1", "property": "relaxed structure and formation energy", "method": {"name": "r²SCAN+rVV10", "program": "our DFT code", "known_error": "On layered crystals in our tests, it missed measured formation enthalpies by 0.08 eV per atom and volumes by 1.9% on average."}, "notes": ["A learned potential took the relaxation's first steps, and DFT finished it. No distortion of lower symmetry was looked for, except any that an order of spins or orbitals brings, so the crystal may be unstable against one.", "The values with spin–orbit coupling rest on a further run, with no atom moved. All the others leave it out. In our tests on six compounds, our DFT code and VASP differed by 0.01 eV per atom on average in the coupling's effect on the formation energy.", "The hull is built from a list of measured and predicted phases of these elements, in the same method. Most of those were relaxed by a learned potential and then loosely by DFT, which in a few left the potential's cell as it was.", "In our tests the cohesive energies of 22 transition metals missed by 0.4 eV per atom on average, and a compound carries its elements' errors in proportion.", "Without spin–orbit coupling, which lowers free atoms of Tl, Pb, Bi and Po, the cohesive energy is too high.", "The density takes Po's mass number as 209.", "A label such as I1 counts that element's sites, in the structure's order.", "Nearly all the compounds of Po from which the hull is built are copies of like elements' compounds, so a missing competing phase is likelier than usual.", "Polonium has no stable isotope, so this crystal is radioactive.", "Without spin–orbit coupling, the gap in r²SCAN+rVV10 of a compound of Pb, Bi or Po can be far wider than the real one, as it is in PbTe and Bi₂Te₃.", "With spin–orbit coupling a gap in r²SCAN+rVV10 is usually too narrow, so it needn't be nearer the real one than the gap without."], "caution": "Some of these results are doubtful; see the notes after them.", "structure": {"cell": {"a": 7.633, "c": 7.113}, "sites": [["Ta", "3d", 0.1303, 0.8697, 0], ["Po", "1a", 0, 0, 0.3099], ["I", "1b", "1/3", "2/3", 0.7927], ["I", "3d", 0.5012, 0.4988, 0.2142], ["I", "3d", 0.8306, 0.1694, 0.7406]], "relaxed_in": "r²SCAN+rVV10", "before_relaxation": {"source": "a calculated one, made by putting other elements into a structure from the Materials Project or the Crystallography Open Database, with its cell estimated from like compounds, by learned potentials and a fit to DFT's volumes", "space_group": "P3m1", "cell": {"a": 7.66, "c": 7.543}, "sites": [["Ta", "3d", 0.1295, 0.8705, 0], ["Po", "1a", 0, 0, 0.2953], ["I", "1b", "1/3", "2/3", 0.8018], ["I", "3d", 0.5026, 0.4974, 0.1978], ["I", "3d", 0.8323, 0.1677, 0.7504]]}}, "values": {"formation_energy_eV_per_atom": -0.498, "energy_above_hull_meV_per_atom": 3, "cohesive_energy_eV_per_atom": 3.92, "band_gap_eV": 0.58, "gap_is_direct": true, "least_direct_gap_eV": 0.58, "density_g_per_cm3": 7.59, "volume_Å3_per_atom": 32.63, "magnetic_order": "none", "formation_energy_with_spin_orbit_eV_per_atom": -0.469, "band_gap_with_spin_orbit_eV": 0.47, "least_direct_gap_with_spin_orbit_eV": 0.47, "dimensions_of_bonding": 2, "is_polar": true, "nearest_neighbours_Å": {"Ta–I": 2.74, "Ta–Po": 2.8}, "neighbours": {"Ta": "5 I (2 at 2.74, 2 at 2.91 and 1 at 3.06 Å), 1 Po at 2.80 Å and 2 Ta at 2.98 Å", "Po": "3 Ta at 2.80 Å", "I1": "3 Ta at 3.06 Å", "I2": "2 Ta at 2.91 Å (106° apart)", "I3": "2 Ta at 2.74 Å (66° apart)"}, "lowest_mixture_of_other_formulas": [{"formula": "Ta3I7", "space_group": "Cmce", "share_of_atoms": 0.909, "formation_energy_eV_per_atom": -0.549, "structure_is_from": "the Materials Project"}, {"formula": "Po", "space_group": "P3_221", "share_of_atoms": 0.091, "formation_energy_eV_per_atom": -0.024, "lies_below_the_elements_reference": true, "structure_is_by_analogy": true}], "energy_above_that_mixture_meV_per_atom": 3}, "notes_on_the_results": {"notes": ["With a gap as narrow as this crystal's, r²SCAN+rVV10 can put the wrong valley lowest, as it does in Ge.", "Through its 5 I, Ta shares edges with 2 Ta, and corners with 2 Ta (Ta–I–Ta 66°). That count leaves out Po.", "The strongest bonds, judged by their lengths, form layers, and the shortest contact between those is Po–I at 3.80 Å.", "The formation energy is relative to bcc Ta, simple cubic Po and solid I₂.", "Another structure of this formula, one built by analogy with a form of Ta₃TeI₇, in space group P6_3mc, lies 1 meV per atom below the crystal, which counts as a tie, and has nearly the same volume.", "The relaxed crystal is itself among the listed phases, one built by analogy with a form of Nb₃TeI₇.", "No lower state came from starting with parallel or opposed spins.", "The band gap is direct, at Γ.", "Spin–orbit coupling changes the gap by at most a third, and on average narrows the direct gaps by under a third of the least one, so the bands are taken not to be inverted by it."]}, "run_times": {"relaxation_and_ground_state": ["Our DFT code, r²SCAN+rVV10 single point, 4 runs (11 atoms): from 11 s (48 k-points, light settings) to 1.8 min (3×3×3 k-mesh, spin-polarised) on 4 vCPUs, summing to 3.7 min.", "Our DFT code, r²SCAN+rVV10 single point (11 atoms, 48 k-points, spin-polarised, light settings): 29 s on 16 vCPUs (AMD EPYC).", "Our DFT code, r²SCAN+rVV10 relaxation, 3 runs (11 atoms): from 18 s (4×4×4 k-mesh, 2 steps) to 2.1 min (4×4×4 k-mesh, 14 steps) on 16 vCPUs (AMD EPYC), summing to 2.8 min.", "Our DFT code, r²SCAN+rVV10 single point with band energies (11 atoms, 80 k-points, bands at 51 k-points): 20 s on 16 vCPUs (AMD EPYC).", "Our DFT code, r²SCAN+rVV10 single point with band energies (11 atoms, 80 k-points, bands at 10 k-points): 33 s on 4 vCPUs (AMD EPYC).", "Our DFT code, r²SCAN+rVV10+SOC single point with band energies, 2 runs (11 atoms, 48 k-points): 68 s (bands at 7 k-points) and 4.9 min (with a search for the band edges over many further k-points) on 16 vCPUs (AMD EPYC).", "Together these used 2.9 vCPU-hours."]}}